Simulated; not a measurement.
{"formula": "Ba3CaO4", "space_group": "Amm2", "property": "surface energy and band edges", "of": {"face": "(0 3 1)", "terminations": ["Ba (out of BaCaO), with O at 0.32 Å, BaO (out of Ba2O) at 1.23 Å and BaCaO at 2.45 Å beneath it as cut", "Ba (out of Ba2O), with O at 0.11 Å, CaO (out of BaCaO) at 1.25 Å and Ba2O at 2.46 Å beneath it as cut"]}, "method": {"name": "r²SCAN on a slab", "program": "dft"}, "notes": ["Those differ slightly, which adds to the error of any difference between the runs, and can by itself fail a check.", "The cut isn't flat, but goes round some atoms.", "The cut breaks 13.8 Ba–O (2.70 to 2.75 Å) bonds per nm², for the two new faces together.", "The slab's two sides differ, so its energy and stress are their means, and any pair of numbers is in the order of the terminations.", "The slab is bare and stoichiometric. A learned potential (PET-OMat) chose its cut.", "The remaining notes are on the crystal's structure and ground state.", "The gap in r²SCAN is typically 20 to 30% too narrow, by our tests."], "caution": "Some of these results are doubtful; see the notes after them.", "structure": {"cell": {"a": 5.317, "b": 7.775, "c": 7.768}, "sites": [["Ba", "2a", 0, 0, 0], ["Ba", "4e", 0.5, 0.2499, 0.246], ["Ca", "2a", 0, 0, 0.4725], ["O", "2b", 0.5, 0, 0.5049], ["O", "2b", 0.5, 0, 0.9955], ["O", "4d", 0, 0.2205, 0.2879]], "relaxed_in": "r²SCAN", "starting_structure": "a calculated one from the Open Quantum Materials Database", "slab": {"atoms": 64, "thickness_A": 19.7, "surface_cell": {"a": 5.32, "b": 12.28, "gamma": 90.0}}}, "values": {"mean_surface_energy_J_per_m2": null, "ionisation_energy_eV": null, "electron_affinity_eV": null}, "ground_state": {"method": "r²SCAN", "program": "dft", "energy_above_hull_meV_per_atom": 103, "magnetic_order": "none"}, "notes_on_the_results": {"notes": ["As cut, the slab has an electric field inside, from a polar cut or from charge that passes between its sides, and it wasn't relaxed. Another termination of this face needn't have one. Such a field tilts a slab's levels, and makes its energy depend on its thickness. So its figures are unreliable, and none is given as a value."], "on_the_method": {"known_error": "None applies, since it gives no value."}}, "run_times": {"this_property": ["The learned potential PET-OMat, first guess at the structure, which DFT may not use (8 atoms): 9 s on 4 vCPUs (AMD EPYC).", "The learned potential PET-OMat, screening and relaxations of candidate slabs, 4 runs (at most 128 atoms): from 62 s (1 face) to 4.8 min (12 faces) on 16 vCPUs (AMD EPYC), summing to 10 min.", "r²SCAN single point, 6 runs: from 6 s (8 atoms, 80 k-points) to 94 s (8 atoms, 1,485 k-points) on 4 vCPUs, summing to 4.9 min.", "r²SCAN single point, 4 runs (cell with vacuum): from 28 s (40 atoms, 12 k-points) to 7.3 min (64 atoms, 55 k-points) on 16 vCPUs (Intel Xeon), summing to 12 min.", "r²SCAN single point (64 atoms, 8 k-points, cell with vacuum): 4 s on one H100 GPU.", "r²SCAN single point, 6 runs: from 5 s (8 atoms, 80 k-points) to 72 s (24 atoms, 12 k-points, cell with vacuum) on 4 vCPUs, summing to 3.0 min.", "r²SCAN relaxation in a fixed cell, 2 runs (24 atoms, cell with vacuum): 28 s (9 k-points, 7 steps) and 40 s (12 k-points, 4 steps) on 4 vCPUs.", "r²SCAN relaxation in a fixed cell (32 atoms, 9 k-points, cell with vacuum, 9 steps): 77 s on 4 vCPUs (Intel Xeon Platinum 8488C).", "r²SCAN relaxation in a fixed cell (40 atoms, 12 k-points, cell with vacuum, 8 steps): 37 s on 16 vCPUs (Intel Xeon).", "r²SCAN single point with band energies, 2 runs (cell with vacuum): 46 s (32 atoms, 16 k-points, bands at 24 k-points) and 54 s (40 atoms, 12 k-points, bands at 22 k-points) on 16 vCPUs (Intel Xeon).", "r²SCAN single point with band energies (8 atoms, 54 k-points, bands at 1 k-point): 7 s on 4 vCPUs (Intel Xeon 6975P-C).", "HSE06 single point with band energies (8 atoms, 54 k-points, bands at 1 k-point): 10 s on 16 vCPUs (Intel Xeon).", "HSE06 single point, 2 runs (24 atoms, cell with vacuum): 36 s (9 k-points) and 46 s (6 k-points) on 16 vCPUs (Intel Xeon).", "r²SCAN single point (32 atoms, 16 k-points, cell with vacuum): 97 s on 4 vCPUs (AMD EPYC 9R45).", "r²SCAN single point, 3 runs (32 atoms, cell with vacuum): from 37 s (16 k-points) to 3.7 min (110 k-points) on 16 vCPUs, summing to 6.1 min.", "Together these used 9.4 vCPU-hours and 4 s of an H100.", "These runs were for 6 cuts of its faces together."]}}